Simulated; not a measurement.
{"formula": "Rb2MgPaS4", "space_group": "P2/m", "property": "magnetic ground state among collinear orders", "method": {"name": "r²SCAN+rVV10", "program": "dft", "known_error": "On compounds of Ce, Yb and the actinides in our tests, it told rightly whether a magnet has a net moment or is an antiferromagnet in 29 of 41, and gave moments to 30 of 43 that have no magnetic order. Its competing phases and elements may have used any of our builds. Put on one zero, their energies agreed within 0.13 meV per atom in nine of ten, but about one magnetic run in fifty ended in another state."}, "notes": ["The moments are spins alone, and a site's is that within a sphere whose radius is about 0.4 of its atom's shortest bond.", "A partly filled 5f shell has several states in r²SCAN, and a calculation can end in one that is up to 0.1 eV per atom above the lowest, with another gap and another ranking of the magnetic orders.", "The moments on protactinium are the spins alone, without the orbital moment, which opposes the spin and is usually as large or larger. The real moments on protactinium, and their order, may be quite different, or they may vanish.", "r²SCAN puts the filled 5f levels of protactinium too high and the empty ones too low, so the real gap may be much wider than r²SCAN's."], "caution": "Some of these results are doubtful; see the notes after them.", "values": {"magnetic_order": "ferromagnetic", "kind_of_order_is_decided_in_this_method": false, "net_moment_μB_per_formula_unit": 1.0, "magnetisation_T": 0.055, "site_moments_μB": {"Pa": 0.92}, "list_of_orders": [{"order": "spins opposed in all of the Pa–Pa pairs at 4.07 Å, none at 6.81 Å and none at 7.96 Å", "energy_meV_per_magnetic_atom": -0.1}, {"order": "spins opposed in all of the Pa–Pa pairs at 4.07 Å, none at 6.81 Å and all at 7.96 Å", "energy_meV_per_magnetic_atom": 0.0}, {"order": "parallel spins", "energy_meV_per_magnetic_atom": 0}, {"order": "spins opposed in none of the Pa–Pa pairs at 4.07 Å, none at 6.81 Å and all at 7.96 Å", "energy_meV_per_magnetic_atom": 0.0}]}, "structure": {"cell": {"a": 6.814, "b": 4.073, "c": 7.964, "beta": 107.34}, "sites": [["Rb", "1a", 0, 0, 0], ["Rb", "1e", 0.5, 0.5, 0], ["Mg", "1f", 0, 0.5, 0.5], ["Pa", "1g", 0.5, 0, 0.5], ["S", "2m", 0.2262, 0, 0.6864], ["S", "2n", 0.264, 0.5, 0.3052]], "relaxed_in": "r²SCAN+rVV10", "starting_structure": "a calculated one from the Alexandria database"}, "ground_state": {"method": "r²SCAN+rVV10", "program": "dft", "energy_above_hull_meV_per_atom": null}, "notes_on_the_results": {"notes": ["By their coarse meshes of k-points, the list's energies can be several meV off.", "The lowest orders that were compared lie within 1 meV per magnetic atom of each other, so in this method the crystal would order only below about 10 K, if at all, unless other pairs of spins couple more strongly.", "The magnetic order is undecided, since the lowest states are too close to rank with confidence. One of them has opposed spins and no net moment, and the values are for another.", "No state is clearly lower than this one, of those found from nine collinear starts. The list's distances and energies, per Pa, are from rougher runs with fewer k-points, on the structure relaxed from parallel spins. With the full k-points, and relaxed only where that promised a gain, the best other state lies 0.1 meV per Pa lower. That is so slight that parallel spins are shown by convention. The gap depends on the order: in r²SCAN+rVV10 and on the same k-points, another state, with opposed spins and no net moment, has a gap that is 0.20 eV wider. The list leaves out further states, from +0.6 up.", "The f electrons can settle in several states here, and a plain start needn't reach the lowest. So after a first relaxation and search of the magnetic orders, the DFT code searched for it, on coarse settings and with no symmetry imposed. The r²SCAN+rVV10 structure and order were then found again, starting from that search's orbitals. A lower state may still exist, as in a larger cell. The starts and orders that this record tells of are the second search's. Each search of the orbitals was also tried with a negligible U, of 10⁻⁶ eV, which can change where it ends. The crystal isn't compared with competing phases, since their orbitals weren't searched in that way. The ground state wasn't run with spin–orbit coupling, since such a run can't be started from chosen orbitals here."]}}